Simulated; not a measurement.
{"material": "amorphous Hf₀.₇B₀.₃O₁.₈₅ on 4H-SiC", "family": "amorphous insulators on GaN and silicon carbide", "design": {"channel": "4H-SiC", "host": "Hf", "guest": "B", "share": 0.3, "nitrogen": 0}, "what": "one periodic stack of amorphous Hf₀.₇B₀.₃O₁.₈₅ and 4H-SiC(0001), with two interfaces", "formula": "Hf24B10C120H24O75Si120", "method": "Quenched from the melt with the learned potential PET-MAD, and partly relaxed in r²SCAN with the channel's inner planes held. The barriers use this stack's line-up, HSE06 edges for the channel, and dielectric-dependent PBE0 edges for the vibrating glass. The channel is two mirrored halves, whose backs are capped with hydrogen and face each other across a gap.", "check_against_measurements": {"summary": "Barriers for holes were compared with 18 photoemission values from three groups, mostly of simple oxides on GaN. A change of insulator within one group's values was 0.63 eV off, against 1.03 eV for predicting no change, but among the metal oxides alone it was hardly better than predicting no change. Barriers for electrons failed the same check (1.6 eV off, no better than no change), and oxynitrides, the interface's own dipole and the other properties are unchecked.", "properties": {"barrier for holes": {"bar": "missed, with an error in a change of 0.63 eV, where 0.5 was allowed and predicting no change gives 1.03", "least_change_taken_as_resolved": "0.65 eV"}}, "failed": {"barrier for electrons": "an error in a change of 1.63 eV, against a bar of 0.50 and 1.60 for predicting no change"}}, "known_limit": "Against 12 measured cases on GaN and SiC, ten of this method's conduction edges were within about 0.8 eV, as often high as low. MgO's was about 3 eV too low, and that of an oxide of Al and Ti 1.5 eV too high. So a change in the barrier for electrons between insulators was no better than predicting none.", "caveats": ["By our own rule, a cell is partly crystallised if its cations' strongest Bragg peak is over half a perfect crystal's. Glassy ones have 0.15 to 0.4 of it, and some lie between.", "The hybrid's gaps of these glasses can miss those of real films by about 2 eV either way. Silica's is 9.9 eV against a measured 8.9 (Afanas'ev and Stesmans, 2000), and MgO's barriers on GaN are 2.3 eV for holes and 0.1 for electrons, against a measured 1.2 and 2.8 (Supardan and colleagues, 2019)."], "against_photoemission": "This very pair wasn't compared. In the check's HfO₂ on 4H-SiC, the insulator's conduction edge over the channel's valence edge is 0.23 eV above one group's measured value, and the barrier for holes is 0.57 eV above one group's measured value. This design may miss by another amount.", "quench_ps": 14.1, "partly_crystallised": false, "strongest_bragg_peak_of_the_cations": 0.245, "barriers_ev": {"electrons": 0.757, "holes": 2.918}, "r2scan_gap_at_one_k_point_ev": 2.072, "largest_force_left_ev_angstrom": 0.12, "structure_from_learned_potential": {"lattice_angstrom": [[9.228, 5.328, 0.0], [-9.228, 5.328, 0.0], [0.0, 0.0, 44.425]], "sites_fractional": [["Si", 0.005, 0.5096, 0.6191], ["Si", 0.1647, 0.8365, 0.6173], ["Si", 0.9949, 0.0017, 0.6189], ["Si", 0.1635, 0.3366, 0.6192], ["Si", 0.3347, 0.6706, 0.6178], ["Si", 0.3316, 0.171, 0.6179], ["Si", 0.5034, 0.5038, 0.6169], ["Si", 0.6661, 0.8399, 0.6159], ["Si", 0.4979, 0.0062, 0.6165], ["Si", 0.6664, 0.3356, 0.6162], ["Si", 0.8276, 0.6702, 0.6173], ["Si", 0.8297, 0.1665, 0.6155], ["C", 0.1684, 0.6711, 0.6031], ["C", 0.3305, 0.0039, 0.6031], ["C", 0.1639, 0.1689, 0.6044], ["C", 0.3338, 0.5016, 0.6043], ["C", 0.4987, 0.8382, 0.6025], ["C", 0.4993, 0.3361, 0.6025], ["C", 0.6646, 0.6712, 0.6021], ["C", 0.8326, 0.0025, 0.6018], ["C", 0.6649, 0.1692, 0.602], ["C", 0.8349, 0.5053, 0.6042], ["C", 0.9968, 0.8351, 0.6037], ["C", 0.9982, 0.3384, 0.6035], ["Si", 0.1668, 0.6671, 0.5606], ["Si", 0.3326, 0.0006, 0.5605], ["Si", 0.1659, 0.167, 0.5612], ["Si", 0.3332, 0.5, 0.561], ["Si", 0.4996, 0.8341, 0.5603], ["Si", 0.4995, 0.3337, 0.5603], ["Si", 0.6663, 0.6674, 0.56], ["Si", 0.8335, 0.0003, 0.56], ["Si", 0.6663, 0.1668, 0.5599], ["Si", 0.8342, 0.5012, 0.5609], ["Si", 0.9992, 0.8337, 0.5608], ["Si", 0.9999, 0.3346, 0.5609], ["C", 0.1667, 0.5, 0.5461], ["C", 0.3333, 0.8333, 0.5461], ["C", 0.1667, 1.0, 0.5461], ["C", 0.3333, 0.3333, 0.5461], ["C", 0.5, 0.6667, 0.5461], ["C", 0.5, 0.1667, 0.5461], ["C", 0.6667, 0.5, 0.5461], ["C", 0.8333, 0.8333, 0.5461], ["C", 0.6667, 1.0, 0.5461], ["C", 0.8333, 0.3333, 0.5461], ["C", 0.0, 0.6667, 0.5461], ["C", 0.0, 0.1667, 0.5461], ["Si", 0.1667, 0.5, 0.5035], ["Si", 0.3333, 0.8333, 0.5035], ["Si", 0.1667, 1.0, 0.5035], ["Si", 0.3333, 0.3333, 0.5035], ["Si", 0.5, 0.6667, 0.5035], ["Si", 0.5, 0.1667, 0.5035], ["Si", 0.6667, 0.5, 0.5035], ["Si", 0.8333, 0.8333, 0.5035], ["Si", 0.6667, 1.0, 0.5035], ["Si", 0.8333, 0.3333, 0.5035], ["Si", 0.0, 0.6667, 0.5035], ["Si", 0.0, 0.1667, 0.5035], ["C", 0.1667, 0.6667, 0.4893], ["C", 0.3333, 0.0, 0.4893], ["C", 0.1667, 0.1667, 0.4893], ["C", 0.3333, 0.5, 0.4893], ["C", 0.5, 0.8333, 0.4893], ["C", 0.5, 0.3333, 0.4893], ["C", 0.6667, 0.6667, 0.4893], ["C", 0.8333, 0.0, 0.4893], ["C", 0.6667, 0.1667, 0.4893], ["C", 0.8333, 0.5, 0.4893], ["C", 0.0, 0.8333, 0.4893], ["C", 0.0, 0.3333, 0.4893], ["Si", 0.1667, 0.6667, 0.4468], ["Si", 0.3333, 0.0, 0.4468], ["Si", 0.1667, 0.1667, 0.4468], ["Si", 0.3333, 0.5, 0.4468], ["Si", 0.5, 0.8333, 0.4468], ["Si", 0.5, 0.3333, 0.4468], ["Si", 0.6667, 0.6667, 0.4468], ["Si", 0.8333, 0.0, 0.4468], ["Si", 0.6667, 0.1667, 0.4468], ["Si", 0.8333, 0.5, 0.4468], ["Si", 0.0, 0.8333, 0.4468], ["Si", 0.0, 0.3333, 0.4468], ["C", 1.0, 0.5, 0.4328], ["C", 0.1667, 0.8333, 0.4328], ["C", 0.0, 0.0, 0.4328], ["C", 0.1667, 0.3333, 0.4328], ["C", 0.3333, 0.6667, 0.4328], ["C", 0.3333, 0.1667, 0.4328], ["C", 0.5, 0.5, 0.4328], ["C", 0.6667, 0.8333, 0.4328], ["C", 0.5, 1.0, 0.4328], ["C", 0.6667, 0.3333, 0.4328], ["C", 0.8333, 0.6667, 0.4328], ["C", 0.8333, 0.1667, 0.4328], ["Si", 1.0, 0.5, 0.3902], ["Si", 0.1667, 0.8333, 0.3902], ["Si", 0.0, 0.0, 0.3902], ["Si", 0.1667, 0.3333, 0.3902], ["Si", 0.3333, 0.6667, 0.3902], ["Si", 0.3333, 0.1667, 0.3902], ["Si", 0.5, 0.5, 0.3902], ["Si", 0.6667, 0.8333, 0.3902], ["Si", 0.5, 1.0, 0.3902], ["Si", 0.6667, 0.3333, 0.3902], ["Si", 0.8333, 0.6667, 0.3902], ["Si", 0.8333, 0.1667, 0.3902], ["C", 0.1667, 0.6667, 0.376], ["C", 0.3333, 0.0, 0.376], ["C", 0.1667, 0.1667, 0.376], ["C", 0.3333, 0.5, 0.376], ["C", 0.5, 0.8333, 0.376], ["C", 0.5, 0.3333, 0.376], ["C", 0.6667, 0.6667, 0.376], ["C", 0.8333, 0.0, 0.376], ["C", 0.6667, 0.1667, 0.376], ["C", 0.8333, 0.5, 0.376], ["C", 0.0, 0.8333, 0.376], ["C", 0.0, 0.3333, 0.376], ["H", 0.1667, 0.6667, 0.3519], ["H", 0.3333, 0.0, 0.3519], ["H", 0.1667, 0.1667, 0.3519], ["H", 0.3333, 0.5, 0.3519], ["H", 0.5, 0.8333, 0.3519], ["H", 0.5, 0.3333, 0.3519], ["H", 0.6667, 0.6667, 0.3519], ["H", 0.8333, 0.0, 0.3519], ["H", 0.6667, 0.1667, 0.3519], ["H", 0.8333, 0.5, 0.3519], ["H", 0.0, 0.8333, 0.3519], ["H", 0.0, 0.3333, 0.3519], ["Si", 0.0003, 0.5, 0.0016], ["Si", 0.1658, 0.8367, 0.0017], ["Si", 0.9983, 0.0008, 0.0008], ["Si", 0.1646, 0.3318, 0.0001], ["Si", 0.3339, 0.6697, 0.001], ["Si", 0.3331, 0.1709, 0.0007], ["Si", 0.4951, 0.4991, 0.9985], ["Si", 0.6667, 0.8326, 0.0008], ["Si", 0.4978, 0.9929, 0.9993], ["Si", 0.6653, 0.3325, 0.9987], ["Si", 0.8321, 0.6687, 0.0007], ["Si", 0.8355, 0.166, 0.0004], ["C", 0.167, 0.6693, 0.0147], ["C", 0.3351, 0.0022, 0.0136], ["C", 0.1648, 0.1661, 0.0149], ["C", 0.3307, 0.5005, 0.0137], ["C", 0.5008, 0.8323, 0.0151], ["C", 0.5008, 0.3356, 0.0136], ["C", 0.6636, 0.6641, 0.0137], ["C", 0.8324, 0.9988, 0.0149], ["C", 0.6645, 0.1641, 0.0124], ["C", 0.8315, 0.4999, 0.0138], ["C", 0.9985, 0.8344, 0.0151], ["C", 0.9998, 0.3336, 0.0148], ["Si", 0.1669, 0.6671, 0.057], ["Si", 0.334, 0.0006, 0.0565], ["Si", 0.1661, 0.1665, 0.0569], ["Si", 0.333, 0.5001, 0.0564], ["Si", 0.5004, 0.8333, 0.0571], ["Si", 0.5004, 0.3341, 0.0563], ["Si", 0.6658, 0.6658, 0.0565], ["Si", 0.8333, 0.9998, 0.057], ["Si", 0.6659, 0.1661, 0.056], ["Si", 0.8325, 0.4998, 0.0565], ["Si", 0.9996, 0.8336, 0.0572], ["Si", 0.0001, 0.3333, 0.0569], ["C", 0.1667, 0.5, 0.0707], ["C", 0.3333, 0.8333, 0.0707], ["C", 0.1667, 1.0, 0.0707], ["C", 0.3333, 0.3333, 0.0707], ["C", 0.5, 0.6667, 0.0707], ["C", 0.5, 0.1667, 0.0707], ["C", 0.6667, 0.5, 0.0707], ["C", 0.8333, 0.8333, 0.0707], ["C", 0.6667, 1.0, 0.0707], ["C", 0.8333, 0.3333, 0.0707], ["C", 0.0, 0.6667, 0.0707], ["C", 0.0, 0.1667, 0.0707], ["Si", 0.1667, 0.5, 0.1134], ["Si", 0.3333, 0.8333, 0.1134], ["Si", 0.1667, 1.0, 0.1134], ["Si", 0.3333, 0.3333, 0.1134], ["Si", 0.5, 0.6667, 0.1134], ["Si", 0.5, 0.1667, 0.1134], ["Si", 0.6667, 0.5, 0.1134], ["Si", 0.8333, 0.8333, 0.1134], ["Si", 0.6667, 1.0, 0.1134], ["Si", 0.8333, 0.3333, 0.1134], ["Si", 0.0, 0.6667, 0.1134], ["Si", 0.0, 0.1667, 0.1134], ["C", 0.1667, 0.6667, 0.1275], ["C", 0.3333, 0.0, 0.1275], ["C", 0.1667, 0.1667, 0.1275], ["C", 0.3333, 0.5, 0.1275], ["C", 0.5, 0.8333, 0.1275], ["C", 0.5, 0.3333, 0.1275], ["C", 0.6667, 0.6667, 0.1275], ["C", 0.8333, 0.0, 0.1275], ["C", 0.6667, 0.1667, 0.1275], ["C", 0.8333, 0.5, 0.1275], ["C", 0.0, 0.8333, 0.1275], ["C", 0.0, 0.3333, 0.1275], ["Si", 0.1667, 0.6667, 0.17], ["Si", 0.3333, 0.0, 0.17], ["Si", 0.1667, 0.1667, 0.17], ["Si", 0.3333, 0.5, 0.17], ["Si", 0.5, 0.8333, 0.17], ["Si", 0.5, 0.3333, 0.17], ["Si", 0.6667, 0.6667, 0.17], ["Si", 0.8333, 0.0, 0.17], ["Si", 0.6667, 0.1667, 0.17], ["Si", 0.8333, 0.5, 0.17], ["Si", 0.0, 0.8333, 0.17], ["Si", 0.0, 0.3333, 0.17], ["C", 1.0, 0.5, 0.1841], ["C", 0.1667, 0.8333, 0.1841], ["C", 0.0, 0.0, 0.1841], ["C", 0.1667, 0.3333, 0.1841], ["C", 0.3333, 0.6667, 0.1841], ["C", 0.3333, 0.1667, 0.1841], ["C", 0.5, 0.5, 0.1841], ["C", 0.6667, 0.8333, 0.1841], ["C", 0.5, 1.0, 0.1841], ["C", 0.6667, 0.3333, 0.1841], ["C", 0.8333, 0.6667, 0.1841], ["C", 0.8333, 0.1667, 0.1841], ["Si", 1.0, 0.5, 0.2267], ["Si", 0.1667, 0.8333, 0.2267], ["Si", 0.0, 0.0, 0.2267], ["Si", 0.1667, 0.3333, 0.2267], ["Si", 0.3333, 0.6667, 0.2267], ["Si", 0.3333, 0.1667, 0.2267], ["Si", 0.5, 0.5, 0.2267], ["Si", 0.6667, 0.8333, 0.2267], ["Si", 0.5, 1.0, 0.2267], ["Si", 0.6667, 0.3333, 0.2267], ["Si", 0.8333, 0.6667, 0.2267], ["Si", 0.8333, 0.1667, 0.2267], ["C", 0.1667, 0.6667, 0.2409], ["C", 0.3333, 0.0, 0.2409], ["C", 0.1667, 0.1667, 0.2409], ["C", 0.3333, 0.5, 0.2409], ["C", 0.5, 0.8333, 0.2409], ["C", 0.5, 0.3333, 0.2409], ["C", 0.6667, 0.6667, 0.2409], ["C", 0.8333, 0.0, 0.2409], ["C", 0.6667, 0.1667, 0.2409], ["C", 0.8333, 0.5, 0.2409], ["C", 0.0, 0.8333, 0.2409], ["C", 0.0, 0.3333, 0.2409], ["H", 0.1667, 0.6667, 0.265], ["H", 0.3333, 0.0, 0.265], ["H", 0.1667, 0.1667, 0.265], ["H", 0.3333, 0.5, 0.265], ["H", 0.5, 0.8333, 0.265], ["H", 0.5, 0.3333, 0.265], ["H", 0.6667, 0.6667, 0.265], ["H", 0.8333, 0.0, 0.265], ["H", 0.6667, 0.1667, 0.265], ["H", 0.8333, 0.5, 0.265], ["H", 0.0, 0.8333, 0.265], ["H", 0.0, 0.3333, 0.265], ["O", 0.7203, 0.7345, 0.8955], ["O", 0.613, 0.5319, 0.7726], ["Hf", 0.9661, 0.3117, 0.6775], ["O", 0.1717, 0.1898, 0.9144], ["Hf", 0.5533, 0.5314, 0.7287], ["O", 0.1547, 0.8824, 0.7179], ["O", 0.666, 0.3321, 0.9617], ["O", 0.0354, 0.4957, 0.8005], ["O", 0.6666, 0.438, 0.7101], ["O", 0.408, 0.5385, 0.891], ["O", 0.4134, 0.8072, 0.9169], ["Hf", 0.5788, 0.0205, 0.7996], ["O", 0.7928, 0.2685, 0.8532], ["O", 0.5315, 0.3898, 0.9041], ["Hf", 0.5323, 0.6348, 0.7999], ["O", 0.8291, 0.3533, 0.7004], ["O", 0.7967, 0.668, 0.6544], ["Hf", 0.8922, 0.4594, 0.8346], ["O", 0.5347, 0.5155, 0.6545], ["Hf", 0.7572, 0.9092, 0.8648], ["O", 0.9949, 0.9952, 0.9631], ["O", 0.3247, 0.7666, 0.7087], ["B", 0.0916, 0.9646, 0.7225], ["O", 0.9477, 0.9115, 0.7195], ["O", 0.8591, 0.3034, 0.914], ["O", 0.3454, 0.1808, 0.6546], ["Hf", 0.8467, 0.9724, 0.691], ["O", 0.2981, 0.8214, 0.7951], ["O", 0.6497, 0.9259, 0.7085], ["Hf", 0.2481, 0.6028, 0.8913], ["O", 0.3904, 0.3301, 0.7163], ["B", 0.7698, 0.3, 0.7752], ["Hf", 0.585, 0.5425, 0.8708], ["B", 0.9801, 0.9873, 0.8316], ["O", 0.0041, 0.8485, 0.9156], ["O", 0.0054, 0.5115, 0.965], ["O", 0.1578, 0.8423, 0.9644], ["Hf", 0.6993, 0.3457, 0.9184], ["O", 0.6243, 0.0102, 0.8535], ["Hf", 0.4077, 0.9531, 0.8849], ["O", 0.4488, 0.1118, 0.8126], ["Hf", 0.9777, 0.733, 0.8748], ["O", 0.3595, 0.2587, 0.7675], ["O", 0.5946, 0.1591, 0.8873], ["Hf", 0.5295, 0.3273, 0.7942], ["O", 0.4832, 0.9548, 0.9625], ["O", 0.8444, 0.5564, 0.9106], ["O", 0.8549, 0.1652, 0.9646], ["B", 0.6643, 0.6232, 0.6675], ["O", 0.0223, 0.5232, 0.6564], ["O", 0.8933, 0.3953, 0.7579], ["O", 0.7453, 0.3847, 0.8007], ["Hf", 0.1852, 0.031, 0.935], ["Hf", 0.2293, 0.9463, 0.8185], ["B", 0.8126, 0.4675, 0.706], ["O", 0.3432, 0.6932, 0.9638], ["O", 0.515, 0.4432, 0.8289], ["Hf", 0.0068, 0.6624, 0.94], ["O", 0.5612, 0.8323, 0.7925], ["O", 0.1297, 0.7036, 0.9019], ["O", 0.9242, 0.6052, 0.7083], ["Hf", 0.3383, 0.3892, 0.9277], ["O", 0.6631, 0.8472, 0.653], ["O", 0.8225, 0.1555, 0.6523], ["Hf", 0.5079, 0.259, 0.6829], ["O", 0.1638, 0.4293, 0.9166], ["Hf", 0.5018, 0.8582, 0.6775], ["O", 0.8459, 0.0168, 0.9067], ["Hf", 0.3586, 0.7516, 0.7518], ["O", 0.7975, 0.5599, 0.8559], ["O", 0.3502, 0.7623, 0.8583], ["O", 0.6527, 0.6707, 0.6957], ["O", 0.4941, 0.9887, 0.7565], ["B", 0.3046, 0.2263, 0.7386], ["O", 0.675, 0.8315, 0.964], ["O", 0.0946, 0.5097, 0.8577], ["O", 0.1624, 0.3228, 0.9636], ["B", 0.0251, 0.4918, 0.7688], ["O", 0.3472, 0.6837, 0.6543], ["B", 0.4169, 0.8222, 0.948], ["O", 0.4992, 0.013, 0.6537], ["O", 0.3241, 0.179, 0.9642], ["O", 0.0698, 0.7257, 0.8343], ["O", 0.8448, 0.6872, 0.9633], ["O", 0.6591, 0.3275, 0.6526], ["Hf", 0.8172, 0.8453, 0.9341], ["O", 0.9554, 0.1702, 0.7059], ["O", 0.3305, 0.5502, 0.8091], ["O", 0.6261, 0.7228, 0.8418], ["Hf", 0.1194, 0.7212, 0.6906], ["O", 0.3449, 0.023, 0.9176], ["O", 0.1804, 0.1068, 0.7326], ["Hf", 0.2242, 0.643, 0.8229], ["O", 0.149, 0.5883, 0.7541], ["O", 0.9732, 0.9927, 0.6548], ["B", 0.6789, 0.1529, 0.8645], ["O", 0.7653, 0.1759, 0.7885], ["O", 0.4545, 0.6319, 0.7507], ["B", 0.5401, 0.1178, 0.7411], ["O", 0.4939, 0.1177, 0.7135], ["O", 0.9451, 0.8901, 0.8565], ["O", 0.4742, 0.4921, 0.962], ["O", 0.1574, 0.8321, 0.6539], ["O", 0.0886, 0.0127, 0.8126], ["O", 0.2554, 0.9662, 0.8613], ["Hf", 0.9824, 0.2304, 0.929], ["O", 0.8861, 0.0381, 0.8319], ["O", 0.1482, 0.3421, 0.6553], ["O", 0.622, 0.2453, 0.7589]]}, "structure_after_r2scan": {"lattice_angstrom": [[9.228, 5.328, 0.0], [-9.228, 5.328, 0.0], [0.0, 0.0, 44.425]], "sites_fractional": [["Si", 0.0052, 0.5032, 0.618], ["Si", 0.1629, 0.8328, 0.6169], ["Si", 0.9957, 0.9992, 0.6181], ["Si", 0.1664, 0.335, 0.6185], ["Si", 0.3337, 0.6742, 0.6183], ["Si", 0.3349, 0.1699, 0.618], ["Si", 0.5039, 0.5037, 0.6164], ["Si", 0.666, 0.8381, 0.6162], ["Si", 0.5005, 0.0075, 0.6164], ["Si", 0.6688, 0.3363, 0.6152], ["Si", 0.8286, 0.6683, 0.6166], ["Si", 0.8315, 0.1657, 0.6146], ["C", 0.1675, 0.6689, 0.6027], ["C", 0.3312, 0.0015, 0.6034], ["C", 0.1664, 0.1675, 0.6045], ["C", 0.3348, 0.5043, 0.6049], ["C", 0.4997, 0.8387, 0.6031], ["C", 0.5003, 0.336, 0.6024], ["C", 0.6656, 0.6709, 0.6019], ["C", 0.8326, 0.0005, 0.6017], ["C", 0.6663, 0.1691, 0.6015], ["C", 0.8367, 0.5043, 0.6036], ["C", 0.9973, 0.8337, 0.6032], ["C", 0.0003, 0.3352, 0.6028], ["Si", 0.1668, 0.6667, 0.5604], ["Si", 0.3327, 0.0001, 0.5606], ["Si", 0.1665, 0.1666, 0.5612], ["Si", 0.3334, 0.5008, 0.5611], ["Si", 0.4997, 0.8342, 0.5604], ["Si", 0.4995, 0.3336, 0.5602], ["Si", 0.6665, 0.6676, 0.5599], ["Si", 0.8333, 0.9996, 0.5599], ["Si", 0.6663, 0.1667, 0.5596], ["Si", 0.8346, 0.5011, 0.5606], ["Si", 0.9992, 0.8332, 0.5606], ["Si", 0.0003, 0.3339, 0.5604], ["C", 0.1667, 0.5, 0.5461], ["C", 0.3333, 0.8333, 0.5461], ["C", 0.1667, 1.0, 0.5461], ["C", 0.3333, 0.3333, 0.5461], ["C", 0.5, 0.6667, 0.5461], ["C", 0.5, 0.1667, 0.5461], ["C", 0.6667, 0.5, 0.5461], ["C", 0.8333, 0.8333, 0.5461], ["C", 0.6667, 1.0, 0.5461], ["C", 0.8333, 0.3333, 0.5461], ["C", 0.0, 0.6667, 0.5461], ["C", 0.0, 0.1667, 0.5461], ["Si", 0.1667, 0.5, 0.5035], ["Si", 0.3333, 0.8333, 0.5035], ["Si", 0.1667, 1.0, 0.5035], ["Si", 0.3333, 0.3333, 0.5035], ["Si", 0.5, 0.6667, 0.5035], ["Si", 0.5, 0.1667, 0.5035], ["Si", 0.6667, 0.5, 0.5035], ["Si", 0.8333, 0.8333, 0.5035], ["Si", 0.6667, 1.0, 0.5035], ["Si", 0.8333, 0.3333, 0.5035], ["Si", 0.0, 0.6667, 0.5035], ["Si", 0.0, 0.1667, 0.5035], ["C", 0.1667, 0.6667, 0.4893], ["C", 0.3333, 0.0, 0.4893], ["C", 0.1667, 0.1667, 0.4893], ["C", 0.3333, 0.5, 0.4893], ["C", 0.5, 0.8333, 0.4893], ["C", 0.5, 0.3333, 0.4893], ["C", 0.6667, 0.6667, 0.4893], ["C", 0.8333, 0.0, 0.4893], ["C", 0.6667, 0.1667, 0.4893], ["C", 0.8333, 0.5, 0.4893], ["C", 0.0, 0.8333, 0.4893], ["C", 0.0, 0.3333, 0.4893], ["Si", 0.1667, 0.6667, 0.4468], ["Si", 0.3333, 0.0, 0.4468], ["Si", 0.1667, 0.1667, 0.4468], ["Si", 0.3333, 0.5, 0.4468], ["Si", 0.5, 0.8333, 0.4468], ["Si", 0.5, 0.3333, 0.4468], ["Si", 0.6667, 0.6667, 0.4468], ["Si", 0.8333, 0.0, 0.4468], ["Si", 0.6667, 0.1667, 0.4468], ["Si", 0.8333, 0.5, 0.4468], ["Si", 0.0, 0.8333, 0.4468], ["Si", 0.0, 0.3333, 0.4468], ["C", 1.0, 0.5, 0.4328], ["C", 0.1667, 0.8333, 0.4328], ["C", 0.0, 0.0, 0.4328], ["C", 0.1667, 0.3333, 0.4328], ["C", 0.3333, 0.6667, 0.4328], ["C", 0.3333, 0.1667, 0.4328], ["C", 0.5, 0.5, 0.4328], ["C", 0.6667, 0.8333, 0.4328], ["C", 0.5, 1.0, 0.4328], ["C", 0.6667, 0.3333, 0.4328], ["C", 0.8333, 0.6667, 0.4328], ["C", 0.8333, 0.1667, 0.4328], ["Si", 1.0, 0.5, 0.3902], ["Si", 0.1667, 0.8333, 0.3902], ["Si", 0.0, 0.0, 0.3902], ["Si", 0.1667, 0.3333, 0.3902], ["Si", 0.3333, 0.6667, 0.3902], ["Si", 0.3333, 0.1667, 0.3902], ["Si", 0.5, 0.5, 0.3902], ["Si", 0.6667, 0.8333, 0.3902], ["Si", 0.5, 1.0, 0.3902], ["Si", 0.6667, 0.3333, 0.3902], ["Si", 0.8333, 0.6667, 0.3902], ["Si", 0.8333, 0.1667, 0.3902], ["C", 0.1667, 0.6667, 0.376], ["C", 0.3333, 0.0, 0.376], ["C", 0.1667, 0.1667, 0.376], ["C", 0.3333, 0.5, 0.376], ["C", 0.5, 0.8333, 0.376], ["C", 0.5, 0.3333, 0.376], ["C", 0.6667, 0.6667, 0.376], ["C", 0.8333, 0.0, 0.376], ["C", 0.6667, 0.1667, 0.376], ["C", 0.8333, 0.5, 0.376], ["C", 0.0, 0.8333, 0.376], ["C", 0.0, 0.3333, 0.376], ["H", 0.1667, 0.6667, 0.3519], ["H", 0.3333, 0.0, 0.3519], ["H", 0.1667, 0.1667, 0.3519], ["H", 0.3333, 0.5, 0.3519], ["H", 0.5, 0.8333, 0.3519], ["H", 0.5, 0.3333, 0.3519], ["H", 0.6667, 0.6667, 0.3519], ["H", 0.8333, 0.0, 0.3519], ["H", 0.6667, 0.1667, 0.3519], ["H", 0.8333, 0.5, 0.3519], ["H", 0.0, 0.8333, 0.3519], ["H", 0.0, 0.3333, 0.3519], ["Si", 0.001, 0.4959, 0.0017], ["Si", 0.1664, 0.8332, 0.0016], ["Si", 0.9986, 0.9973, 0.0002], ["Si", 0.1652, 0.3282, 0.9999], ["Si", 0.3343, 0.6667, 0.0009], ["Si", 0.3341, 0.1679, 1.0], ["Si", 0.4961, 0.4962, 0.9982], ["Si", 0.6676, 0.8297, 0.0002], ["Si", 0.4987, 0.9903, 0.9991], ["Si", 0.6666, 0.3293, 0.9985], ["Si", 0.8329, 0.665, 0.0006], ["Si", 0.8361, 0.1629, 1.0], ["C", 0.1673, 0.6662, 0.0146], ["C", 0.3358, 0.9998, 0.0132], ["C", 0.1658, 0.163, 0.0144], ["C", 0.3315, 0.4979, 0.0134], ["C", 0.5018, 0.8298, 0.0148], ["C", 0.5015, 0.3327, 0.0131], ["C", 0.6645, 0.6616, 0.0134], ["C", 0.833, 0.9962, 0.0145], ["C", 0.6654, 0.1614, 0.0123], ["C", 0.8324, 0.4969, 0.0136], ["C", 0.9991, 0.8317, 0.0147], ["C", 0.0004, 0.3302, 0.0146], ["Si", 0.1669, 0.6666, 0.057], ["Si", 0.3341, 0.0003, 0.0564], ["Si", 0.1661, 0.1657, 0.0567], ["Si", 0.333, 0.4996, 0.0563], ["Si", 0.5007, 0.8329, 0.0569], ["Si", 0.5005, 0.3335, 0.0561], ["Si", 0.6658, 0.6653, 0.0564], ["Si", 0.8333, 0.9993, 0.0567], ["Si", 0.666, 0.1654, 0.0559], ["Si", 0.8325, 0.4992, 0.0565], ["Si", 0.9996, 0.8333, 0.057], ["Si", 0.0002, 0.3326, 0.0568], ["C", 0.1667, 0.5, 0.0707], ["C", 0.3333, 0.8333, 0.0707], ["C", 0.1667, 1.0, 0.0707], ["C", 0.3333, 0.3333, 0.0707], ["C", 0.5, 0.6667, 0.0707], ["C", 0.5, 0.1667, 0.0707], ["C", 0.6667, 0.5, 0.0707], ["C", 0.8333, 0.8333, 0.0707], ["C", 0.6667, 1.0, 0.0707], ["C", 0.8333, 0.3333, 0.0707], ["C", 0.0, 0.6667, 0.0707], ["C", 0.0, 0.1667, 0.0707], ["Si", 0.1667, 0.5, 0.1134], ["Si", 0.3333, 0.8333, 0.1134], ["Si", 0.1667, 1.0, 0.1134], ["Si", 0.3333, 0.3333, 0.1134], ["Si", 0.5, 0.6667, 0.1134], ["Si", 0.5, 0.1667, 0.1134], ["Si", 0.6667, 0.5, 0.1134], ["Si", 0.8333, 0.8333, 0.1134], ["Si", 0.6667, 1.0, 0.1134], ["Si", 0.8333, 0.3333, 0.1134], ["Si", 0.0, 0.6667, 0.1134], ["Si", 0.0, 0.1667, 0.1134], ["C", 0.1667, 0.6667, 0.1275], ["C", 0.3333, 0.0, 0.1275], ["C", 0.1667, 0.1667, 0.1275], ["C", 0.3333, 0.5, 0.1275], ["C", 0.5, 0.8333, 0.1275], ["C", 0.5, 0.3333, 0.1275], ["C", 0.6667, 0.6667, 0.1275], ["C", 0.8333, 0.0, 0.1275], ["C", 0.6667, 0.1667, 0.1275], ["C", 0.8333, 0.5, 0.1275], ["C", 0.0, 0.8333, 0.1275], ["C", 0.0, 0.3333, 0.1275], ["Si", 0.1667, 0.6667, 0.17], ["Si", 0.3333, 0.0, 0.17], ["Si", 0.1667, 0.1667, 0.17], ["Si", 0.3333, 0.5, 0.17], ["Si", 0.5, 0.8333, 0.17], ["Si", 0.5, 0.3333, 0.17], ["Si", 0.6667, 0.6667, 0.17], ["Si", 0.8333, 0.0, 0.17], ["Si", 0.6667, 0.1667, 0.17], ["Si", 0.8333, 0.5, 0.17], ["Si", 0.0, 0.8333, 0.17], ["Si", 0.0, 0.3333, 0.17], ["C", 1.0, 0.5, 0.1841], ["C", 0.1667, 0.8333, 0.1841], ["C", 0.0, 0.0, 0.1841], ["C", 0.1667, 0.3333, 0.1841], ["C", 0.3333, 0.6667, 0.1841], ["C", 0.3333, 0.1667, 0.1841], ["C", 0.5, 0.5, 0.1841], ["C", 0.6667, 0.8333, 0.1841], ["C", 0.5, 1.0, 0.1841], ["C", 0.6667, 0.3333, 0.1841], ["C", 0.8333, 0.6667, 0.1841], ["C", 0.8333, 0.1667, 0.1841], ["Si", 1.0, 0.5, 0.2267], ["Si", 0.1667, 0.8333, 0.2267], ["Si", 0.0, 0.0, 0.2267], ["Si", 0.1667, 0.3333, 0.2267], ["Si", 0.3333, 0.6667, 0.2267], ["Si", 0.3333, 0.1667, 0.2267], ["Si", 0.5, 0.5, 0.2267], ["Si", 0.6667, 0.8333, 0.2267], ["Si", 0.5, 1.0, 0.2267], ["Si", 0.6667, 0.3333, 0.2267], ["Si", 0.8333, 0.6667, 0.2267], ["Si", 0.8333, 0.1667, 0.2267], ["C", 0.1667, 0.6667, 0.2409], ["C", 0.3333, 0.0, 0.2409], ["C", 0.1667, 0.1667, 0.2409], ["C", 0.3333, 0.5, 0.2409], ["C", 0.5, 0.8333, 0.2409], ["C", 0.5, 0.3333, 0.2409], ["C", 0.6667, 0.6667, 0.2409], ["C", 0.8333, 0.0, 0.2409], ["C", 0.6667, 0.1667, 0.2409], ["C", 0.8333, 0.5, 0.2409], ["C", 0.0, 0.8333, 0.2409], ["C", 0.0, 0.3333, 0.2409], ["H", 0.1667, 0.6667, 0.265], ["H", 0.3333, 0.0, 0.265], ["H", 0.1667, 0.1667, 0.265], ["H", 0.3333, 0.5, 0.265], ["H", 0.5, 0.8333, 0.265], ["H", 0.5, 0.3333, 0.265], ["H", 0.6667, 0.6667, 0.265], ["H", 0.8333, 0.0, 0.265], ["H", 0.6667, 0.1667, 0.265], ["H", 0.8333, 0.5, 0.265], ["H", 0.0, 0.8333, 0.265], ["H", 0.0, 0.3333, 0.265], ["O", 0.7258, 0.7147, 0.8951], ["O", 0.6218, 0.4965, 0.772], ["Hf", 0.9737, 0.2843, 0.6783], ["O", 0.1726, 0.1734, 0.914], ["Hf", 0.5631, 0.4961, 0.7279], ["O", 0.1747, 0.8524, 0.7148], ["O", 0.6705, 0.3263, 0.9616], ["O", 0.046, 0.4769, 0.8006], ["O", 0.6818, 0.4154, 0.7091], ["O", 0.4134, 0.5211, 0.891], ["O", 0.4218, 0.8014, 0.9171], ["Hf", 0.5889, 0.9881, 0.8009], ["O", 0.8062, 0.2442, 0.8523], ["O", 0.5352, 0.3689, 0.9037], ["Hf", 0.5382, 0.5995, 0.799], ["O", 0.8342, 0.3244, 0.6999], ["O", 0.7976, 0.6631, 0.6537], ["Hf", 0.9035, 0.4391, 0.8346], ["O", 0.5342, 0.5176, 0.6537], ["Hf", 0.7628, 0.885, 0.8641], ["O", 0.9951, 0.9884, 0.9622], ["O", 0.3446, 0.7422, 0.7103], ["B", 0.1082, 0.9289, 0.7209], ["O", 0.9638, 0.8774, 0.718], ["O", 0.8651, 0.2894, 0.9129], ["O", 0.3588, 0.1779, 0.6547], ["Hf", 0.853, 0.935, 0.6917], ["O", 0.2982, 0.7882, 0.7948], ["O", 0.6628, 0.9037, 0.7102], ["Hf", 0.2543, 0.5884, 0.8923], ["O", 0.4068, 0.2898, 0.7163], ["B", 0.781, 0.2677, 0.7746], ["Hf", 0.5872, 0.5201, 0.8706], ["B", 0.9783, 0.9532, 0.8289], ["O", 0.0072, 0.8347, 0.9151], ["O", 0.007, 0.5022, 0.9649], ["O", 0.1591, 0.8356, 0.9642], ["Hf", 0.7045, 0.3311, 0.9185], ["O", 0.6327, 0.9891, 0.8542], ["Hf", 0.4167, 0.9412, 0.8843], ["O", 0.4594, 0.0797, 0.8124], ["Hf", 0.9791, 0.7109, 0.8748], ["O", 0.3712, 0.221, 0.7678], ["O", 0.6041, 0.1466, 0.8861], ["Hf", 0.5421, 0.2963, 0.7942], ["O", 0.4854, 0.9522, 0.9621], ["O", 0.8472, 0.5413, 0.911], ["O", 0.8551, 0.1597, 0.9641], ["B", 0.6649, 0.61, 0.6673], ["O", 0.0268, 0.5062, 0.655], ["O", 0.9084, 0.3611, 0.758], ["O", 0.7582, 0.3546, 0.8004], ["Hf", 0.1879, 0.0166, 0.9345], ["Hf", 0.2339, 0.9169, 0.8171], ["B", 0.8277, 0.4451, 0.7048], ["O", 0.3433, 0.6895, 0.9636], ["O", 0.5249, 0.4156, 0.8285], ["Hf", 0.0089, 0.6526, 0.9404], ["O", 0.5582, 0.7951, 0.7919], ["O", 0.1312, 0.6849, 0.9024], ["O", 0.9458, 0.5791, 0.7061], ["Hf", 0.3405, 0.3715, 0.9283], ["O", 0.658, 0.8418, 0.6535], ["O", 0.8244, 0.1545, 0.6512], ["Hf", 0.5226, 0.218, 0.6807], ["O", 0.1676, 0.4107, 0.9157], ["Hf", 0.5158, 0.8708, 0.681], ["O", 0.8498, 0.9996, 0.9057], ["Hf", 0.3711, 0.7188, 0.7527], ["O", 0.8025, 0.5352, 0.8556], ["O", 0.359, 0.744, 0.8586], ["O", 0.6593, 0.6487, 0.6969], ["O", 0.5037, 0.9594, 0.758], ["B", 0.319, 0.1887, 0.7386], ["O", 0.6764, 0.8257, 0.9632], ["O", 0.1061, 0.489, 0.8582], ["O", 0.1632, 0.3143, 0.9633], ["B", 0.0389, 0.4613, 0.769], ["O", 0.3387, 0.7032, 0.6552], ["B", 0.4215, 0.8184, 0.9481], ["O", 0.5089, 0.0262, 0.6544], ["O", 0.3268, 0.1731, 0.963], ["O", 0.0736, 0.6991, 0.8351], ["O", 0.8459, 0.679, 0.963], ["O", 0.668, 0.3322, 0.6517], ["Hf", 0.8174, 0.8309, 0.9341], ["O", 0.9588, 0.1354, 0.705], ["O", 0.3379, 0.5193, 0.8098], ["O", 0.633, 0.6974, 0.8409], ["Hf", 0.1404, 0.6928, 0.6856], ["O", 0.3474, 0.0134, 0.9155], ["O", 0.1956, 0.0694, 0.7322], ["Hf", 0.2365, 0.6166, 0.8236], ["O", 0.1641, 0.5501, 0.7541], ["O", 0.9725, 0.9839, 0.654], ["B", 0.6906, 0.1345, 0.8646], ["O", 0.7712, 0.1409, 0.7876], ["O", 0.4635, 0.5943, 0.7513], ["B", 0.558, 0.0844, 0.7411], ["O", 0.5237, 0.0732, 0.7118], ["O", 0.95, 0.8669, 0.8555], ["O", 0.4771, 0.4875, 0.9616], ["O", 0.1506, 0.8199, 0.6534], ["O", 0.0856, 0.9732, 0.8101], ["O", 0.2638, 0.9452, 0.8594], ["Hf", 0.985, 0.2144, 0.929], ["O", 0.88, 0.9989, 0.828], ["O", 0.1555, 0.3349, 0.6548], ["O", 0.636, 0.2168, 0.7573]]}, "definitions": "The barrier for holes is the channel's valence edge less the insulator's, and that for electrons is the insulator's conduction edge less the channel's. By our own rule, the glass's valence edge passes over one filled level for every 20 anions, which in oxides usually puts it 0.2 to 0.7 eV under the highest, and with nitrogen can put it further. Its conduction edge passes over up to as many empty levels that are spread over fewer than ten atoms.", "run_times": ["r²SCAN and HSE06 on the channel's crystal (8 atoms): 8 s on 16 vCPUs (Intel Xeon).", "melt, quench and vibrations of the glass with PET-MAD, 6 runs (114 atoms): 2,538 to 2,713 s each on 4 vCPUs (AMD EPYC).", "r²SCAN relaxation of the glass in the DFT code, 6 runs (114 atoms): 170 to 969 s each on 16 vCPUs (AMD EPYC, Intel Xeon).", "levels of the glass in the DFT code, once with HSE06 and twice with dielectric-dependent PBE0, 6 runs (114 atoms): 505 to 909 s each on 16 vCPUs (AMD EPYC, Intel Xeon).", "melt and quench of the insulator on the channel with PET-MAD, 10 runs (277 atoms): 1,124 to 2,209 s each on 16 vCPUs (AMD EPYC, Intel Xeon).", "r²SCAN relaxation of the stack in the DFT code, 10 runs (373 atoms): 252 to 742 s each on 16 vCPUs (Intel Xeon)."]}